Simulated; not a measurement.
{"formula": "SrRuO3", "space_group": "Pm-3m", "property": "core-level binding energy in X-ray photoemission", "of": {"line": "Sr 3d5/2"}, "method": {"name": "HSE06 without the valence electrons' spin–orbit coupling, with a core electron lifted to the Fermi level on one atom in a supercell of 40 atoms, and the valence electrons relaxed (ΔSCF)", "program": "dft", "known_error": "In our tests without moments, this calculation in HSE06 put 15 measured lines of elements past Ti too low by 0.4 to 2.8 eV, so only differences between one element's crystals should be set against measurements."}, "notes": ["The spins were started in the crystal's ferromagnetic order.", "The energies are the calculation's own, with no measured line to set their scale. In the supercell, the DFT code's search for a lower state of the electrons was off. Satellites, vibrations and surfaces are left out.", "The remaining notes are on the crystal's structure and ground state.", "A real form can lie above another if it is made at high pressure or temperature. DFT can also misrank two forms, as r²SCAN puts rutile above anatase, and hcp Co above bcc.", "Without a U, r²SCAN can turn an insulating oxide or halide with moments into a metal.", "r²SCAN can give a metal moments that are too large, or that the real one lacks, and can choose the wrong order."], "caution": "Some of these results are doubtful; see the notes after them.", "structure": {"cell": {"a": 3.938}, "sites": [["Sr", "1a", 0, 0, 0], ["Ru", "1b", 0.5, 0.5, 0.5], ["O", "3c", 0, 0.5, 0.5]], "relaxed_in": "r²SCAN", "starting_structure": "a calculated one from the Materials Project"}, "values": {"binding_energy_from_the_fermi_level_eV": 132.11, "counted_from": "the Fermi level"}, "ground_state": {"method": "r²SCAN", "program": "dft", "energy_above_hull_meV_per_atom": 26, "magnetic_order": "ferromagnetic"}, "notes_on_the_results": {"notes": ["A magnetic oxide or halide that has no gap here may be a false metal, whose orbitals can rearrange throughout the supercell once the hole lowers the symmetry, and so make the hole too cheap. A cell of 20 atoms gives the same cost within 0.1 eV, which shows no sign of such a rearrangement. It doesn't tell whether the real crystal has a gap.", "The remaining notes are on the crystal's structure and ground state.", "The crystal lies 26 meV per atom above another structure of this formula, one from the Materials Project in space group Pnma.", "The ground state leaves out spin–orbit coupling, which is strong on Ru, and can change or remove the moments, and with them the order and any gap."]}, "run_times": {"this_property": ["HSE06 single point (5 atoms, 432 k-points, spin-polarised): 28 s on 16 vCPUs (Intel Xeon).", "HSE06 ΔSCF core-level binding energy from a ground state and a core-hole run, 2 runs (spin-polarised): 3.2 min (20 atoms, 5×5×5 k-mesh) and 19 min (40 atoms, 54 k-points) on 16 vCPUs (AMD EPYC).", "r²SCAN single point, 2 runs (5 atoms, spin-polarised): 7 s (432 k-points) and 9 s (500 k-points) on 4 vCPUs (Intel Xeon).", "r²SCAN ΔSCF core-level binding energy from a ground state and a core-hole run (40 atoms, 54 k-points, spin-polarised): 45 s on 16 vCPUs (AMD EPYC).", "Together these used 6.2 vCPU-hours."]}}